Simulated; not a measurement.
{"formula": "FeGeS", "space_group": "P2_1/c", "property": "elastic stiffness", "method": {"name": "r²SCAN, from the stresses under strains of about 1% with the atoms relaxed, at 0 K", "program": "dft", "known_error": "In our tests of r²SCAN on semiconductors and insulators without moments, the bulk modulus was typically 6% from the measured one (167 crystals), and the shear modulus 4%, mostly too high (57)."}, "notes": ["The constants are the independent ones, in Voigt's notation, with x along a and y in the plane of a and b.", "The first three moduli are a polycrystal's, as Hill's means of Reuss's and Voigt's bounds, and they give the sound speeds and the Debye temperature. The hydrostatic bulk modulus is a single crystal's, in the limit of zero pressure. The minimum conductivity is Cahill's estimate of what vibrations alone would carry in the same solid fully disordered, at high temperature, and isn't the crystal's.", "An elastically stable crystal can still have unstable vibrations."], "structure": {"cell": {"a": 5.644, "b": 5.826, "c": 5.816, "beta": 118.6}, "sites": [["Fe", "4e", 0.2299, 0.0118, 0.4905], ["Ge", "4e", 0.3398, 0.6491, 0.6786], ["S", "4e", 0.1583, 0.1249, 0.8181]], "relaxed_in": "r²SCAN", "starting_structure": "a calculated one from the Alexandria database"}, "values": {"bulk_modulus_GPa": 141, "shear_modulus_GPa": 118, "young_modulus_GPa": 276, "poisson_ratio": 0.17, "elastically_stable": true, "elastic_constants_GPa": {"C11": 238, "C12": 37.5, "C13": 95.0, "C22": 336, "C23": 67.8, "C33": 308, "C44": 152, "C55": 146, "C66": 83.8, "C15": 2.4, "C25": -2.2, "C35": 0.1, "C46": -0.7}, "density_g_per_cm3": 6.35, "hydrostatic_bulk_modulus_GPa": 139, "bulk_modulus_bounds_GPa": [139, 143], "shear_modulus_bounds_GPa": [113, 122], "universal_anisotropy_index": 0.39, "bulk_over_shear_modulus": 1.2, "young_moduli_along_x_y_z_GPa": [208, 320, 262], "linear_compressibilities_along_x_y_z_per_TPa": [3.13, 2.27, 1.78], "longitudinal_sound_speed_km_per_s": 6.85, "transverse_sound_speed_km_per_s": 4.3, "mean_sound_speed_km_per_s": 4.74, "debye_temperature_K": 585, "minimum_lattice_thermal_conductivity_W_per_m_K": 1.5}, "ground_state": {"method": "r²SCAN", "program": "dft", "energy_above_hull_meV_per_atom": 185, "magnetic_order": "none"}, "notes_on_the_results": {"notes": ["The remaining notes are on the crystal's structure and ground state.", "At its size, the gap in r²SCAN is typically 20 to 40% too narrow, by our tests, and can be under half the real one."]}, "run_times": {"this_property": ["r²SCAN relaxation in a fixed cell for the elastic constants, 8 runs (12 atoms, 300 k-points): from 18 s (4 steps) to 44 s (5 steps) on 16 vCPUs (AMD EPYC), summing to 3.8 min."]}}